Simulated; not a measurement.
{"formula": "Fe2NiPd", "space_group": "I4/mmm", "property": "electric field gradients and quadrupole couplings", "method": {"name": "r²SCAN", "program": "our DFT code", "known_error": "In our tests on 74 crystals, none a known magnet or with a U, 83 quadrupole couplings lay typically 10% from the measured ones, but small ones can be far off, and in four salts with nearly degenerate d orbitals Fe's Mössbauer splittings were mostly 1.6 to 3 times too large."}, "notes": ["The gradients are for atoms at rest. Vzz is the tensor's principal value of largest size. A coupling is the size of eQVzz/h, for the isotope's tabulated quadrupole moment Q (Stone, IAEA, INDC(NDS)-0833, 2021).", "The gradient at Pd is what is left of large parts that cancel. In our repeats of gradients over 0.3 × 10²¹ V/m² that passed our other checks, our DFT code's and VASP's sizes differed by over a quarter at 3 of 36 sites of Pd and 12 of 55 of Pt.", "The gradient at Ni is less sure than the known error says. In our repeats of gradients over 0.3 × 10²¹ V/m² that passed our other checks, our DFT code's and VASP's sizes differed by over a quarter at 17 of 48 sites of Ni and 12 of 44 of Ir, against 4% of all others.", "The gradients are those of the magnetic state, whose order, uneven filling of the orbitals or slight distortion can give a site a gradient or an asymmetry that the structure's symmetry forbids. Where it makes a site's atoms differ, the largest is given. An NQR line leaves out the hyperfine field of that order, which would split it.", "The remaining notes are on the crystal's structure and ground state.", "r²SCAN puts the magnetic metals Cr, Fe and Co too low in energy beside many of their compounds, so one that has been made can seem unstable, most of all where that element is among its competing phases.", "r²SCAN can give a metal moments that are too large, or that the real one lacks, and can choose the wrong order."], "caution": "Some of these results are doubtful; see the notes after them.", "values": {"sites": {"Fe": {"Vzz_1e21_V_per_m2": 3.18, "asymmetry": 0.0}, "Ni": {"Vzz_1e21_V_per_m2": 0.97, "asymmetry": 0.0, "Vzz_axis": "along c", "isotope": "61Ni", "quadrupole_coupling_size_MHz": 3.79, "highest_NQR_line_MHz": 1.89}, "Pd": {"Vzz_1e21_V_per_m2": 0.44, "asymmetry": 0.0, "isotope": "105Pd", "quadrupole_coupling_size_MHz": 6.96, "highest_NQR_line_MHz": 2.09}}}, "structure": {"cell": {"a": 3.671, "c": 7.4}, "sites": [["Fe", "4d", 0, 0.5, 0.25], ["Ni", "2a", 0, 0, 0], ["Pd", "2b", 0, 0, 0.5]], "relaxed_in": "r²SCAN", "starting_structure": "a calculated one from the Alexandria database"}, "ground_state": {"method": "r²SCAN", "program": "our DFT code", "energy_above_hull_meV_per_atom": 30, "magnetic_order": "ferromagnetic"}, "notes_on_the_results": {"notes": ["By Löwdin's projections, Ni's d orbitals hold 8.81 electrons, and dxy + dx²−y² − (dxz + dyz)/2 − dz² is 0.00, with z along the axis of Vzz. These counts move charge from anions to cations, so they compare only between sites with like neighbours, and to about 0.03 electron. A positive imbalance makes Vzz more positive, but uneven p orbitals, which aren't counted, often outweigh it.", "At Fe and Pd, a coarser mesh of k-points may change the gradient by up to a quarter, or by 0.04 × 10²¹ V/m² where it is small."]}, "run_times": {"this_property": ["Our DFT code, r²SCAN single point with electric field gradients, 2 runs (4 atoms, spin-polarised): 55 s (8,192 k-points) and 1.8 min (21,296 k-points) on 16 vCPUs (AMD EPYC).", "Our DFT code, r²SCAN single point (4 atoms, 4,500 k-points, spin-polarised): 92 s on 4 vCPUs (AMD EPYC).", "Together these used 49 vCPU-minutes."]}}